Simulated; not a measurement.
{"formula": "K3Ho2YSe6", "space_group": "C2/m", "property": "relaxed structure and formation energy", "method": {"name": "r²SCAN+rVV10", "program": "our DFT code"}, "notes": ["A learned potential took the relaxation's first steps, and DFT finished it. No distortion of lower symmetry was looked for, except any that an order of spins or orbitals brings, so the crystal may be unstable against one.", "The hull is built from a list of measured and predicted phases of these elements, in the same method. Most of those were relaxed by a learned potential and then loosely by DFT, which in a few left the potential's cell as it was.", "A label such as K1 counts that element's sites, in the structure's order.", "The formation energy is relative to bcc K, hcp Ho (taken without spin, though weak 5d moments would lower that metal by about 20 meV per atom in r²SCAN with 4f frozen), hcp Y (ferromagnetic in r²SCAN+rVV10, unlike the real metal; the moments lower that metal by about 40 meV per Y atom) and trigonal Se.", "Our list of phases has no other structure of this formula, so none was compared.", "Ho is calculated as trivalent, with its 4f electrons held in the core, so their moment and levels are left out. Its PAW file is pslibrary's, regenerated with an added f projector that was set by agreement with VASP.", "Holding 4f in the core leaves false steps in formation energy from one lanthanide to the next. The energy above the hull mostly cancels these steps. A frozen 4f shell overstates the lanthanides' contraction. In our r²SCAN tests against measured cells, insulators' volumes were typically 2% too large with Pr or Nd and 1 to 2% too small with Dy to Tm, against 0.5% too large with Y, La or Lu.", "The gap in r²SCAN+rVV10 is usually too narrow, but the 4f levels that are left out, above all Pr's and Tb's, can really lie inside a wide gap, and make the real one narrower still."], "structure": {"cell": {"a": 7.201, "b": 12.472, "c": 7.923, "beta": 107.64}, "sites": [["K", "2a", 0, 0, 0], ["K", "4g", 0, 0.3337, 0], ["Ho", "4h", 0, 0.1667, 0.5], ["Y", "2d", 0, 0.5, 0.5], ["Se", "4i", 0.2339, 0, 0.707], ["Se", "8j", 0.2366, 0.3325, 0.7072]], "relaxed_in": "r²SCAN+rVV10", "before_relaxation": {"source": "a calculated one from the Alexandria database", "space_group": "C2/m", "cell": {"a": 7.279, "b": 12.608, "c": 8.054, "beta": 107.53}, "sites": [["K", "2a", 0, 0, 0], ["K", "4g", 0, 0.3336, 0], ["Ho", "4h", 0, 0.1667, 0.5], ["Y", "2d", 0, 0.5, 0.5], ["Se", "4i", 0.2335, 0, 0.7047], ["Se", "8j", 0.2356, 0.3326, 0.7048]]}}, "values": {"formation_energy_eV_per_atom": -2.057, "energy_above_hull_meV_per_atom": 0, "band_gap_eV": 2.26, "gap_is_direct": false, "least_direct_gap_eV": 2.77, "density_g_per_cm3": 4.95, "volume_Å3_per_atom": 28.25, "magnetic_order_without_4f_moments": "none", "dimensions_of_bonding": 3, "is_polar": false, "nearest_neighbours_Å": {"Ho–Se": 2.86, "Y–Se": 2.87, "K–Se": 3.26}, "neighbours": {"K1": "6 Se (2 at 3.26 and 4 at 3.27 Å) [KSe₆ octahedron, angles 79 to 101°]", "K2": "6 Se (2 at 3.26 and 4 at 3.27 Å) [KSe₆ octahedron, angles 79 to 101°]", "Ho": "6 Se at 2.86 Å [HoSe₆ octahedron, angles 87 to 93°]", "Y": "6 Se (2 at 2.87 and 4 at 2.88 Å) [YSe₆ octahedron, angles 87 to 93°]", "Se1": "2 Ho at 2.86 Å, 1 Y at 2.87 Å and 3 K (1 at 3.26 and 2 at 3.27 Å)", "Se2": "2 Ho at 2.86 Å, 1 Y at 2.88 Å and 3 K (1 at 3.26 and 2 at 3.27 Å)"}, "lowest_mixture_of_other_formulas": [{"formula": "KHoSe2", "space_group": "R-3m", "share_of_atoms": 0.667, "formation_energy_eV_per_atom": -2.055, "structure_is_by_analogy": true}, {"formula": "KYSe2", "space_group": "R-3m", "share_of_atoms": 0.333, "formation_energy_eV_per_atom": -2.06, "structure_is_by_analogy": true}], "energy_above_that_mixture_meV_per_atom": 0}, "notes_on_the_results": {"notes": ["Through its 6 Se, Ho shares edges with 3 Ho and 3 Y. Through its 6 Se, Y shares edges with 6 Ho. That count leaves out K.", "No moments survive from a start with parallel spins.", "The band gap is indirect, from Γ to the zone-boundary point k = (0, 1, 0). The least direct gap lies at a point near k = (0, 0.85, 0). Here k is in the reciprocal axes of the conventional cell."], "on_the_method": {"known_error": "On compounds with a large volume per atom in our tests, it missed measured formation enthalpies by 0.06 eV per atom and volumes by 1.7% on average. Its competing phases and elements may have used any of our builds. Put on one zero, their energies agreed within 0.13 meV per atom in nine of ten, but about one magnetic run in fifty ended in another state."}}, "run_times": {"relaxation_and_ground_state": ["The learned potential PET-OMat, first guess at the structure, which DFT may not use (12 atoms): 10 s on 4 vCPUs (AMD EPYC).", "Our DFT code, r²SCAN+rVV10 single point (12 atoms, 30 k-points, spin-polarised): 27 s on 4 vCPUs (Intel Xeon).", "Our DFT code, r²SCAN+rVV10 single point (12 atoms, 5×5×5 k-mesh): 8 s on 16 vCPUs (Intel Xeon).", "Our DFT code, r²SCAN+rVV10 relaxation (12 atoms, 30 k-points, 5 steps): 10 s on 16 vCPUs (Intel Xeon).", "Our DFT code, r²SCAN+rVV10 single point with band energies, 3 runs (12 atoms, 30 k-points): from 8 s (bands at 38 k-points) to 13 s (bands at 69 k-points) on 16 vCPUs (Intel Xeon), summing to 33 s.", "Together these used 16 vCPU-minutes."]}}